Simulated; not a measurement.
{"formula": "YAl8", "space_group": "I4/mmm", "property": "Bader charges", "method": {"name": "r²SCAN, with Bader's analysis of the density", "program": "our DFT code", "known_error": "In our tests on over 100 crystals, our DFT code's and VASP's mean charges of an element differed by 0.01 e in the median, and by about 0.3 e at most, in perchlorates, where our DFT code's match a calculation with all the electrons."}, "notes": ["Sites are numbered by element in the order of the structure's list, and are given only where an element's atoms differ by 0.05 e or more.", "A Bader charge is not an oxidation state: in a salt it's usually smaller, and in an alloy it also counts how the atoms share the space.", "Our own script averages the atoms' charges, and gives any maximum of the density on a bond between two like atoms of a non-metal or metalloid to those atoms.", "Electrons between the atoms, as in an electride, count as an atom's unless the density has a maximum there."], "values": {"mean_charges_e": {"Y": 1.29, "Al": -0.16}, "charges_of_unlike_sites_e": {"Al1": -0.11, "Al2": -0.21}, "mean_basin_volumes_Å3": {"Y": 15.9, "Al": 18.0}}, "structure": {"cell": {"a": 8.776, "c": 4.149}, "sites": [["Y", "2a", 0, 0, 0], ["Al", "8h", 0.3214, 0.3214, 0], ["Al", "8i", 0.3445, 0, 0]], "relaxed_in": "r²SCAN", "starting_structure": "a calculated one from the Alexandria database"}, "ground_state": {"method": "r²SCAN", "program": "our DFT code", "energy_above_hull_meV_per_atom": 123, "magnetic_order": "none"}, "run_times": {"this_property": ["Our DFT code, r²SCAN single point with Bader charges (9 atoms, 648 k-points): 18 s on 4 vCPUs (Intel Xeon)."]}}